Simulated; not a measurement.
{"title": "Co-reactant's ligand exchange, on hydroxylated β-Ga₂O₃(010), with 5.8 terminal OH and 5.8 bridging OH per nm²: first Sn(OMe)₄ monomer binds at O–H and loses OMe as MeOH; and in this step H₂O replaces the grafted group's OMe with OH, releasing MeOH", "sort": "co-reactant's ligand exchange", "process": "Steps of this sort occur in a co-reactant's half-cycle of atomic layer deposition. These molecules and this surface are one of many combinations that were calculated for comparison, and need not be a working process.", "equation": "O–Sn(OMe)₃* + H₂O → O–Sn(OH)(OMe)₂* + MeOH", "notation": "A star marks what is bound to the surface. The atoms before a grafted atom count the surface's hydrogens that its ligands have taken, and it may be bonded to more. OMe is methoxo.", "surface": "hydroxylated β-Ga₂O₃(010), with 5.8 terminal OH and 5.8 bridging OH per nm², carrying the product of O–H* + Sn(OMe)₄ → O–Sn(OMe)₃* + MeOH. Its Sn atom is bonded to two O and one OH of the face's own", "molecules": ["Sn(OMe)₄, tetramethoxotin", "H₂O, water", "MeOH, methanol"], "series": [{"series": "on several surfaces: first Sn(OMe)₄ monomer binds at X–H and loses OMe as MeOH; and in this step H₂O replaces the grafted group's OMe with OH, releasing MeOH", "what_changes": "the surface", "here": "hydroxylated β-Ga₂O₃(010), with 5.8 terminal OH and 5.8 bridging OH per nm²"}, {"series": "on hydroxylated β-Ga₂O₃(010), with 5.8 terminal OH and 5.8 bridging OH per nm²: first SnL₄ binds at O–H and loses L as HL; and in this step H₂O replaces the grafted group's L with OH, releasing HL", "what_changes": "the ligand L", "here": "OMe"}], "method": {"slab": "The slab was cut from the bulk crystal, with 6 planes, of which the lowest 2 are held. Water was split on it, at places that were sought with the learned potential PET-MAD and ranked in r²SCAN+rVV10. Its back has the same ending, which is held too. The cell has r²SCAN+rVV10's own lattice constants. For this record DFT relaxed all but the 64 held atoms of the slab's 183 (Ga₄₈SnC₃H₄₀O₉₁), in a periodic cell of 11.59 by 12.21 Å at 104° (1.37 nm²) that is 27.5 Å high.", "dft": "Plane-wave PAW DFT in our DFT code, with a cutoff of 540 eV (around which the plane waves fade out), the Γ point alone, Gaussian smearing of 0.01 eV and a dipole correction. Each gas is one molecule in a box, at the same cutoff. Structures were converged on r²SCAN+rVV10's own forces, to 0.03 eV/Å unless a doubt says otherwise, by our optimiser, in which a learned potential only chooses the next point. Each energy is then a single point with a search for lower electronic states, magnetic ones included. The values in HSE06-D3(BJ), rev-vdW-DF2, RPBE and ωB97M-V are such single points on r²SCAN+rVV10's structures, and not those methods' own minima or saddles. RPBE has no dispersion term, so can put a state that dispersion binds, as it does a large adsorbed molecule, far too high.", "search": "Paths were searched with the potential PET-MAD (PET-MAD-S 1.6, learned from r²SCAN without spin), with D3(BJ) added. From 12 choices of reacting atoms it relaxed 202 poses with the bonds half made, tried to climb from 32 of them to saddles, and drove the bonds from 20 other starts, and found 40 paths, repeats included. The choices were of these sorts: at the grafted Sn, with the molecule's hydrogen going straight to the OMe; at the grafted Sn, with the molecule's proton passed on by an OH bonded to one Ga; at the grafted Sn, with the molecule's proton passed on by an OH bonded to one Ga and one Sn; at the grafted Sn, with the molecule's proton passed on by an OH bonded to two Ga. A second learned potential made 176 further searches for saddles and relaxed 200 poses of the adsorbed gas. 8 of the lowest paths were then tried in DFT. The record gives one that runs downhill from the gas if there is one, and otherwise the lowest, preferring those without side reactions. Each saddle has a negative curvature in DFT, and was followed down on both sides. A lower path, or another reaction altogether, may exist. Any barrier between the gas and the path's start wasn't searched for in DFT.", "zero_point_terms": "They are harmonic, from the vibrations of 15 atoms at and around the reacting bonds, with all the others held. Each is for r²SCAN+rVV10's own states, and needn't suit a method whose value is between others.", "warnings": "The optimiser's points go through the program's interface for dynamics, which can warn of a trajectory's energy whenever the search jumps to an unrelated structure. A real change of electronic state at a given structure shows against its single point, and is then listed as a doubt."}, "known_errors": ["This sort of step missed our check against measurements. Against 4 measured apparent activation energies, of silanes with silica's OH and of water with Al–CH₃, with zero-point terms added, r²SCAN+rVV10 was off by 0.27 eV on average (31% of their mean size), and too low in 2. On the same structures the error was 0.26 eV (30%) in HSE06-D3(BJ), 0.28 eV (33%) in rev-vdW-DF2, 0.48 eV (56%) in RPBE. Of 5 differences over 0.3 eV between those cases, r²SCAN+rVV10 had the right sign in 3, and was off by 0.45 eV (55%) on average. One reference was measured in supercritical CO₂, and one is our slope through two measured rates. No barrier of a metal precursor, or on a nitride, was checked. As a rough test of energies, one molecule's ligand exchanges in r²SCAN+rVV10 released this share of a whole cycle's measured heat, which includes the film's condensation: 72% for Al₂O₃.", "In 97 random steps of this kind, searched with one potential, a second search with twice the tries found a path more than 0.1 eV lower, or one with no barrier, in 16, where barriers averaged 0.9 eV. Three slower ones hadn't ended, and neither search can find a mechanism that wasn't among its routes.", "On our structures, mostly of non-metals, VASP's single points repeated 133 of r²SCAN+rVV10's barriers to 0.008 eV on average (1% of their mean size), and 159 reaction energies to 0.012 eV (1%). A finer k-mesh moved such values by under 0.01 eV on average (under 1%), and by 0.17 eV at most.", "Energies are electronic ones, extrapolated to no smearing, with no zero-point, thermal or entropy terms and no spin–orbit coupling. They hold for this slab and coverage, and the slab's size wasn't varied for this case."], "reacting_bonds": {"site_and_mechanism": "at the grafted Sn, with the molecule's hydrogen going straight to the OMe", "bonds_to_form": ["H185–O170", "Sn168–O184"], "bonds_to_break": ["O184–H185"], "bonds_free_to_break_or_stay": ["Sn168–O170"]}, "outcome": "One saddle was found on the path.", "values": [{"quantity": "barrier", "definition": "The energy of the saddle less that of the adsorbed complex. The path itself starts 0.15 eV above the latter, and no barrier between those two was calculated.", "eV": {"r²SCAN+rVV10": 1.06, "HSE06-D3(BJ)": 1.2, "rev-vdW-DF2": 0.99, "RPBE": 1.15, "ωB97M-V": 1.26}, "agreement": "The slab's 4 methods with dispersion span 0.27 eV, or 25% of r²SCAN+rVV10's value.", "zero_point_term_to_add_eV": {"r²SCAN+rVV10": -0.08}}, {"quantity": "saddle's energy from the gas", "definition": "The energy of the saddle less that of the reactants apart. It's negative where the saddle lies below the gas's level.", "eV": {"r²SCAN+rVV10": 0.34, "HSE06-D3(BJ)": 0.53, "rev-vdW-DF2": 0.35, "RPBE": 0.89, "ωB97M-V": 0.6}, "agreement": "The slab's 4 methods with dispersion agree on the sign, and span 0.26 eV, or 76% of r²SCAN+rVV10's value. RPBE, without dispersion, has the same sign as r²SCAN+rVV10.", "zero_point_term_to_add_eV": {"r²SCAN+rVV10": 0.02}}, {"quantity": "reverse barrier", "definition": "The energy of the saddle less that of the path's end.", "eV": {"r²SCAN+rVV10": 0.76, "HSE06-D3(BJ)": 0.94, "rev-vdW-DF2": 0.71, "RPBE": 1.17, "ωB97M-V": 1.0}, "agreement": "The slab's 4 methods with dispersion span 0.29 eV, or 38% of r²SCAN+rVV10's value.", "zero_point_term_to_add_eV": {"r²SCAN+rVV10": -0.08}}, {"quantity": "adsorption energy", "definition": "The energy of the adsorbed complex less that of the reactants apart. It's negative where the gas binds, before it reacts. Only places near the reacting sites were searched.", "eV": {"r²SCAN+rVV10": -0.72, "HSE06-D3(BJ)": -0.67, "rev-vdW-DF2": -0.64, "RPBE": -0.25, "ωB97M-V": -0.66}, "agreement": "The slab's 4 methods with dispersion agree on the sign, and span 0.08 eV, or 11% of r²SCAN+rVV10's value. RPBE, without dispersion, has the same sign as r²SCAN+rVV10.", "zero_point_term_to_add_eV": {"r²SCAN+rVV10": 0.11}}, {"quantity": "reaction energy", "definition": "The energy of the products apart less that of the reactants apart. It's negative where the step releases energy. The surface after was relaxed from this path's end, and may not be in its lowest form.", "eV": {"r²SCAN+rVV10": -0.03, "HSE06-D3(BJ)": -0.05, "rev-vdW-DF2": -0.04, "RPBE": -0.23, "ωB97M-V": -0.03}, "agreement": "The slab's 4 methods with dispersion agree on the sign, and span 0.02 eV.", "zero_point_term_to_add_eV": {"r²SCAN+rVV10": 0.06}}, {"quantity": "reaction energy before anything leaves", "definition": "The energy of the path's end less that of the reactants apart.", "eV": {"r²SCAN+rVV10": -0.42, "HSE06-D3(BJ)": -0.41, "rev-vdW-DF2": -0.36, "RPBE": -0.27, "ωB97M-V": -0.4}, "agreement": "The slab's 4 methods with dispersion agree on the sign, and span 0.06 eV, or 14% of r²SCAN+rVV10's value. RPBE, without dispersion, has the same sign as r²SCAN+rVV10.", "zero_point_term_to_add_eV": {"r²SCAN+rVV10": 0.11}}, {"quantity": "desorption energy of what leaves", "definition": "The energy of the products apart less that of the path's end. It includes the surface's relaxation afterwards, and no barrier to it was searched for.", "eV": {"r²SCAN+rVV10": 0.39, "HSE06-D3(BJ)": 0.36, "rev-vdW-DF2": 0.33, "RPBE": 0.04, "ωB97M-V": 0.36}, "agreement": "The slab's 4 methods with dispersion agree on the sign, and span 0.06 eV, or 15% of r²SCAN+rVV10's value. RPBE, without dispersion, has the same sign as r²SCAN+rVV10.", "zero_point_term_to_add_eV": {"r²SCAN+rVV10": -0.05}}], "rate_constants": {"about": "log₁₀ of rates in s⁻¹ over one saddle at one site, by harmonic transition-state theory. Each takes its method's energies, and r²SCAN+rVV10's quantum vibrations of the atoms that the zero-point terms cover, with those under 50 cm⁻¹ raised to that. The spread is that of the methods with dispersion. It isn't the whole error, since tunnelling, other paths, anharmonic motion and the other atoms' entropy are left out. None is given where a barrier is too low for the theory, or from a molecule that the method binds by under 3kT. They haven't been checked against measurements, and aren't rates of growth or etching.", "tables": [{"of": "From the gas over the saddle. It's for a free site and an ideal gas at 1 Torr, and holds while adsorbed molecules mostly desorb again. None is given where they would mostly fill the site.", "rates": [{"celsius": 100, "log10_per_second": {"r²SCAN+rVV10": -3.0, "HSE06-D3(BJ)": -5.5, "rev-vdW-DF2": -3.1, "RPBE": -10.4, "ωB97M-V": -6.5}, "spread_in_decades": 3.5}, {"celsius": 200, "log10_per_second": {"r²SCAN+rVV10": -2.0, "HSE06-D3(BJ)": -4.1, "rev-vdW-DF2": -2.1, "RPBE": -7.9, "ωB97M-V": -4.8}, "spread_in_decades": 2.8}, {"celsius": 300, "log10_per_second": {"r²SCAN+rVV10": -1.4, "HSE06-D3(BJ)": -3.1, "rev-vdW-DF2": -1.5, "RPBE": -6.3, "ωB97M-V": -3.7}, "spread_in_decades": 2.3}, {"celsius": 400, "log10_per_second": {"r²SCAN+rVV10": -1.0, "HSE06-D3(BJ)": -2.4, "rev-vdW-DF2": -1.1, "RPBE": -5.1, "ωB97M-V": -2.9}, "spread_in_decades": 1.9}]}, {"of": "From the adsorbed complex over the saddle. The molecule can desorb instead, so this doesn't rank gases by how readily they react.", "rates": [{"celsius": 100, "log10_per_second": {"r²SCAN+rVV10": -1.0, "HSE06-D3(BJ)": -2.9, "rev-vdW-DF2": -0.1, "RPBE": -2.2, "ωB97M-V": -3.7}, "spread_in_decades": 3.6}, {"celsius": 200, "log10_per_second": {"r²SCAN+rVV10": 1.7, "HSE06-D3(BJ)": 0.3, "rev-vdW-DF2": 2.5, "RPBE": 0.8, "ωB97M-V": -0.3}, "spread_in_decades": 2.8}, {"celsius": 300, "log10_per_second": {"r²SCAN+rVV10": 3.5, "HSE06-D3(BJ)": 2.3, "rev-vdW-DF2": 4.2, "RPBE": null, "ωB97M-V": 1.8}, "spread_in_decades": 2.4}, {"celsius": 400, "log10_per_second": {"r²SCAN+rVV10": 4.8, "HSE06-D3(BJ)": 3.8, "rev-vdW-DF2": 5.3, "RPBE": null, "ωB97M-V": 3.3}, "spread_in_decades": 2.0}]}, {"of": "Backwards from the path's end over the saddle. The molecule can desorb instead, so this doesn't rank gases by how readily they react.", "rates": [{"celsius": 100, "log10_per_second": {"r²SCAN+rVV10": 2.0, "HSE06-D3(BJ)": -0.4, "rev-vdW-DF2": 2.7, "RPBE": null, "ωB97M-V": -1.2}, "spread_in_decades": 3.9}, {"celsius": 200, "log10_per_second": {"r²SCAN+rVV10": 3.9, "HSE06-D3(BJ)": 2.0, "rev-vdW-DF2": 4.4, "RPBE": null, "ωB97M-V": 1.4}, "spread_in_decades": 3.0}, {"celsius": 300, "log10_per_second": {"r²SCAN+rVV10": 5.1, "HSE06-D3(BJ)": 3.5, "rev-vdW-DF2": 5.5, "RPBE": null, "ωB97M-V": 3.0}, "spread_in_decades": 2.5}, {"celsius": 400, "log10_per_second": {"r²SCAN+rVV10": 5.9, "HSE06-D3(BJ)": 4.6, "rev-vdW-DF2": 6.3, "RPBE": null, "ωB97M-V": 4.2}, "spread_in_decades": 2.1}]}]}, "notes": ["A separate search over sites and conformers found no product of this equation alone that lies more than 0.05 eV below this path's."], "states": {"about": "All of these are r²SCAN+rVV10's, unless a key names another method. An atom's number is its place in the cell, and a bonded neighbour is any atom within about 1.3 times the sum of the covalent radii, which at a saddle can be a mere contact. Energies count from the surface before the step, with any arriving gas far away. An imaginary wavenumber is from DFT's curvature along a direction that the optimiser's model gave, so its size is a lower limit. Stiff vibrations are the harmonic ones above 1300 cm⁻¹, of the atoms around the reacting bonds alone. A slab's gap and edges are those of the whole thin slab at its k-points, surface states and underside included, so they aren't the material's own. Where a molecule has no bound empty level, its LUMO is a state of its box. The dipole is the whole cell's, and is positive where its positive end is on top.", "in_order": [{"state": "the surface before the step", "is": "a minimum", "lengths_Å": {"Sn168–O170": 1.99}, "stiff_vibrations_per_cm": [1472, 1488, 1505, 2977, 3032, 3046, 3215], "bonded_neighbours_Å": {"Sn168": "O170 1.99, O180 2.01, O134 2.05, O175 2.06, O159 2.14, O131 2.15", "O170": "C169 1.42, Sn168 1.99"}, "bader_charges_e": {"Sn168": 2.59, "O170": -1.21}, "gap_eV": {"r²SCAN+rVV10": 3.21, "HSE06-D3(BJ)": 4.43}, "band_edges_from_the_vacuum_eV": {"r²SCAN+rVV10": {"highest_filled": -6.47, "lowest_empty": -3.26}, "HSE06-D3(BJ)": {"highest_filled": -7.32, "lowest_empty": -2.9}}, "dipole_e_Å": 0.1}, {"state": "the arriving gas", "is": "a molecule of H₂O", "lengths_Å": {"O184–H185": 0.96}, "stiff_vibrations_per_cm": [1642, 3811, 3913], "bonded_neighbours_Å": {"O184": "H185 0.96, H186 0.96", "H185": "O184 0.96"}, "bader_charges_e": {"O184": -1.13, "H185": 0.57}, "homo_lumo_gap_eV": {"r²SCAN+rVV10": 7.22, "HSE06-D3(BJ)": 7.97}}, {"state": "the adsorbed complex", "is": "a minimum off the path, the lowest that was found with the gas whole, which may lie at another site", "energy_eV": -0.72, "lengths_Å": {"O184–H185": 0.99, "O184–H150": 1.62, "H185–O156": 1.68}, "bonded_neighbours_Å": {"H150": "O139 1.00", "O156": "H162 0.98, Ga141 1.83", "O184": "H186 0.96, H185 0.99", "H185": "O184 0.99"}, "bader_charges_e": {"H150": 0.65, "O156": -1.28, "O184": -1.22, "H185": 0.64, "sum over the atoms from the gas": 0.01}, "gap_eV": {"r²SCAN+rVV10": 3.22, "HSE06-D3(BJ)": 4.44}, "dipole_e_Å": 0.09}, {"state": "the path's start", "is": "a minimum", "energy_eV": -0.57, "lengths_Å": {"H185–O170": 1.65, "Sn168–O184": 4.15, "O184–H185": 0.99, "Sn168–O170": 2.01}}, {"state": "the saddle", "is": "a saddle", "energy_eV": 0.34, "lengths_Å": {"H185–O170": 1.21, "Sn168–O184": 2.25, "O184–H185": 1.18, "Sn168–O170": 2.23}, "angles_deg": {"O184–H185–O170": 144, "Sn168–O170–H185": 77, "H185–O184–Sn168": 77, "O170–Sn168–O184": 61}, "imaginary_wavenumber_per_cm": 584, "bonded_neighbours_Å": {"Sn168": "O175 2.05, O180 2.05, O134 2.10, O159 2.13, O170 2.23, O184 2.25, O131 2.27", "O170": "H185 1.21, C169 1.41, Sn168 2.23", "O184": "H186 0.99, H185 1.18, Sn168 2.25", "H185": "O184 1.18, O170 1.21"}, "bader_charges_e": {"Sn168": 2.58, "O170": -1.21, "O184": -1.26, "H185": 0.63}, "gap_eV": {"r²SCAN+rVV10": 3.35, "HSE06-D3(BJ)": 4.56}, "dipole_e_Å": 0.13}, {"state": "the path's end", "is": "a minimum", "energy_eV": -0.42, "lengths_Å": {"H185–O170": 0.97, "Sn168–O184": 2.0, "O184–H185": 1.87, "Sn168–O170": 3.8}, "bonded_neighbours_Å": {"Sn168": "O180 2.00, O184 2.00, O134 2.06, O175 2.06, O159 2.14, O131 2.17", "O170": "H185 0.97, C169 1.42", "O184": "H186 0.98, Sn168 2.00", "H185": "O170 0.97"}, "bader_charges_e": {"Sn168": 2.58, "O170": -1.17, "O184": -1.25, "H185": 0.6}, "gap_eV": {"r²SCAN+rVV10": 2.62, "HSE06-D3(BJ)": 3.91}, "dipole_e_Å": -0.27}, {"state": "the surface after the step", "is": "a minimum", "lengths_Å": {"Sn168–O184": 1.99}, "stiff_vibrations_per_cm": [3392, 3673], "bonded_neighbours_Å": {"Sn168": "O184 1.99, O180 2.00, O134 2.06, O175 2.06, O159 2.15, O131 2.16", "O184": "H186 0.97, Sn168 1.99"}, "bader_charges_e": {"Sn168": 2.58, "O184": -1.24}, "gap_eV": {"r²SCAN+rVV10": 3.47, "HSE06-D3(BJ)": 4.68}, "band_edges_from_the_vacuum_eV": {"r²SCAN+rVV10": {"highest_filled": -6.98, "lowest_empty": -3.51}, "HSE06-D3(BJ)": {"highest_filled": -7.83, "lowest_empty": -3.15}}, "dipole_e_Å": -0.1}, {"state": "the leaving gas", "is": "a molecule of CH₄O", "lengths_Å": {"H185–O170": 0.96}, "stiff_vibrations_per_cm": [1376, 1474, 1495, 1508, 2990, 3036, 3114, 3831], "bonded_neighbours_Å": {"O170": "H185 0.96, C169 1.42", "H185": "O170 0.96"}, "bader_charges_e": {"O170": -1.11, "H185": 0.56}, "homo_lumo_gap_eV": {"r²SCAN+rVV10": 6.43, "HSE06-D3(BJ)": 7.07}}]}, "structures": {"about": "Positions in Å of the reacting groups and the atoms that hold them, with the vacuum along +z. The slab is periodic in its plane, so two bonded atoms may be printed a cell apart. The minima and saddles are r²SCAN+rVV10's.", "the path's start": "O131 8.60 2.07 15.76; O134 5.98 1.86 15.74; O159 7.52 -0.12 17.29; Sn168 7.19 1.98 17.39; C169 8.34 0.93 19.96; O170 8.39 1.98 19.00; H171 8.55 1.35 20.94; H172 9.09 0.16 19.73; H173 7.36 0.45 20.00; O175 7.58 3.98 17.15; O180 5.47 2.06 18.44; O184 10.41 3.62 19.42; H185 9.68 2.96 19.32; H186 11.20 3.11 19.61", "the saddle": "O131 8.59 2.06 15.74; O134 6.03 1.79 15.78; O159 7.56 -0.12 17.30; Sn168 7.18 1.97 17.52; C169 7.10 0.22 20.26; O170 7.36 1.49 19.69; H171 6.92 0.34 21.33; H172 7.93 -0.47 20.11; H173 6.21 -0.23 19.81; O175 7.48 3.96 17.14; O180 5.25 2.21 18.18; O184 9.18 2.22 18.52; H185 8.50 1.80 19.39; H186 9.74 1.45 18.25", "the path's end": "O131 8.59 2.07 15.71; O134 5.98 1.86 15.74; O159 7.45 -0.13 17.27; Sn168 7.21 2.00 17.38; C169 8.95 -0.92 20.67; O170 7.83 -0.06 20.52; H171 9.71 -0.49 21.35; H172 9.44 -1.14 19.71; H173 8.59 -1.85 21.10; O175 7.48 4.02 17.06; O180 5.54 2.10 18.48; O184 8.63 2.02 18.79; H185 8.14 0.76 20.09; H186 9.35 1.43 18.49"}, "run_times": ["search for the lowest product with the learned potential PET-MAD and D3(BJ), 2 runs (186 to 189 atoms): 983 to 1,484 s each on 16 vCPUs (AMD EPYC).", "first guesses at the step's saddles with the learned potential PET-MAD and D3(BJ), 2 runs (186 to 189 atoms): 806 to 1,181 s each on 16 vCPUs (AMD EPYC).", "relaxations with a learned potential, and not DFT, 3 runs (180 to 186 atoms): 32 to 59 s each on one shared H100.", "checks of the proposed structures with the learned potential PET-MAD and D3(BJ), 3 runs (186 to 189 atoms): 113 to 301 s each on 8 vCPUs (AMD EPYC, Intel Xeon).", "r²SCAN+rVV10 relaxation in our DFT code, with the learned potential PET-MAD choosing the steps, 16 runs (168 to 186 atoms): 39 to 218 s each on 16 vCPUs (AMD EPYC, Intel Xeon).", "r²SCAN+rVV10 single point in our DFT code, with a search for lower electronic states, 19 runs (168 to 186 atoms): 55 to 277 s each on 16 vCPUs (AMD EPYC, Intel Xeon).", "r²SCAN+rVV10 relaxation of a molecule in our DFT code, with the learned potential PET-MAD choosing the steps (21 atoms): 25 s on 16 vCPUs (AMD EPYC).", "r²SCAN+rVV10 single point of a molecule in our DFT code, with a search for lower electronic states (21 atoms): 61 s on 16 vCPUs (Intel Xeon).", "search for the step's paths with the learned potential PET-MAD and D3(BJ) (186 atoms): 8,815 s on 16 vCPUs (AMD EPYC).", "searches for saddles and their ends with a learned potential, and not DFT, 3 runs (186 atoms): 55 to 546 s each on one shared H100.", "turning groups about their bonds, with no energies: 4 s on 4 vCPUs (AMD EPYC).", "r²SCAN+rVV10 relaxation of a molecule in our DFT code, with the learned potential PET-MAD choosing the steps, 3 runs (3 to 6 atoms): 12 to 22 s each on 8 vCPUs (AMD EPYC).", "r²SCAN+rVV10 single point of a molecule in our DFT code, with a search for lower electronic states, 3 runs (3 to 6 atoms): 15 to 32 s each on 8 vCPUs (AMD EPYC, AMD EPYC 9755).", "r²SCAN+rVV10 search for saddles and their ends in our DFT code, with the learned potential PET-MAD choosing the steps (186 atoms): 2,894 s on 16 vCPUs (Intel Xeon).", "rev-vdW-DF2 single point of a molecule in our DFT code, with a search for lower electronic states, 2 runs (3 to 6 atoms): 11 to 13 s each on 8 vCPUs (AMD EPYC).", "RPBE single point of a molecule in our DFT code, with a search for lower electronic states, 2 runs (3 to 6 atoms): 6 to 7 s each on 8 vCPUs (AMD EPYC).", "HSE06-D3(BJ) single point of a molecule in our DFT code, with a search for lower electronic states, 2 runs (3 to 6 atoms): 12 to 14 s each on 8 vCPUs (AMD EPYC).", "ωB97M-V single point of a molecule in our DFT code, with a search for lower electronic states, 2 runs (3 to 6 atoms): 34 to 165 s each on 8 vCPUs (AMD EPYC, Intel Xeon).", "rev-vdW-DF2 single point in our DFT code, with a search for lower electronic states (183 atoms): 128 s on 16 vCPUs (Intel Xeon).", "RPBE single point in our DFT code, with a search for lower electronic states (183 atoms): 57 s on 16 vCPUs (AMD EPYC).", "HSE06-D3(BJ) single point in our DFT code, with a search for lower electronic states (183 atoms): 20 s on one H100.", "ωB97M-V single point in our DFT code, with a search for lower electronic states (183 atoms): 36 s on one H100.", "rev-vdW-DF2 single points on 4 structures in our DFT code, with a search for lower electronic states (186 atoms): 534 s on 16 vCPUs (Intel Xeon).", "RPBE single points on 4 structures in our DFT code, with a search for lower electronic states (186 atoms): 243 s on 16 vCPUs (AMD EPYC).", "HSE06-D3(BJ) single points on 4 structures in our DFT code, with a search for lower electronic states (186 atoms): 78 s on one H100.", "ωB97M-V single points on 4 structures in our DFT code, with a search for lower electronic states (186 atoms): 142 s on one H100.", "r²SCAN+rVV10 force constants by finite differences in our DFT code, 5 runs (180 to 186 atoms): 714 to 2,053 s each on 16 vCPUs (AMD EPYC, Intel Xeon, Intel Xeon 6975P-C).", "r²SCAN+rVV10 force constants by finite differences in our DFT code, 2 runs (3 to 6 atoms): 35 to 66 s each on 8 vCPUs (AMD EPYC)."]}